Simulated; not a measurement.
{"formula": "SrMgF4", "space_group": "Cmc2_1", "property": "large polarons", "method": {"name": "r²SCAN, by Fröhlich's model and Feynman's solution of it, from the band masses, the Born charges and the vibrations at Γ", "program": "dft", "known_error": "In our tests on six simple semiconductors and halides, the electrons' coupling lay within 20% of the value that follows from measurements in five (listed by Devreese, arXiv:cond-mat/0004497) and was half of it in CuCl (whose measured phonon we took from memory), and holes, edges of d or f bands and compounds of Pb, Bi or Po weren't tested."}, "notes": ["Masses are in electron masses, at the polar phonons' energy from each band edge, and α is the Fröhlich coupling. The model leaves out short-range forces, which can trap a carrier whatever its α.", "Here k is in the reciprocal vectors of the cell that is given.", "The remaining notes are on the crystal's structure and ground state.", "The gap of a halide in r²SCAN is typically 25 to 35% too narrow, by our tests."], "structure": {"cell": {"a": 3.942, "b": 14.403, "c": 5.61}, "sites": [["Sr", "4a", 0, 0.1578, 0], ["Mg", "4a", 0, 0.4156, 0.0532], ["F", "4a", 0, 0.0844, 0.5743], ["F", "4a", 0, 0.2984, 0.2457], ["F", "4a", 0, 0.3384, 0.7684], ["F", "4a", 0, 0.4659, 0.3888]], "relaxed_in": "r²SCAN", "starting_structure": "a measured one from the Crystallography Open Database"}, "values": {"electron_frohlich_coupling": 5.37, "electron_polaron_binding_meV": 238, "electron_polaron_mass_m_e": 2.8, "hole_frohlich_coupling": null, "hole_polaron_binding_meV": null, "hole_polaron_mass_m_e": null, "mean_longitudinal_polar_phonon_meV": 41}, "ground_state": {"method": "r²SCAN", "program": "dft", "energy_above_hull_meV_per_atom": 18, "magnetic_order": "none"}, "notes_on_the_results": {"notes": ["ε∞ is 2.10 and ε₀ is 10.2, and 1/ε∞ − 1/ε₀, as a mean over directions, is 0.372. The longitudinal polar modes that screen most lie between 16 and 71 meV. One mean stands for them only roughly.", "Electrons, at Γ: the conductivity mass is 0.57, and α uses ⟨√m⟩² = 0.57. Summed over the polar modes, α is 5.37, and with a mean phonon of 41 meV the length √(ħ/2mω) is 12.8 Å. The polaron is bound by 238 meV, and its mass is 2.8.", "Holes, at a point near k = (0.5, 0.46, 0.25): the conductivity mass is 4.9, and α uses ⟨√m⟩² = 9.3. Summed over the polar modes, α is 22.36, and with a mean phonon of 40 meV the length √(ħ/2mω) is 3.2 Å. The polaron is bound by 2240 meV, and its mass is 52000. With the band's anisotropy, the coupling is taken to add to the polaron's mass as α = 27.53 would in a round band. By direction and band, the masses run from about 3.1 to 40 or more, so one mass stands for them only roughly. The polaron's binding and mass are unsure, since so strongly coupled a carrier may well trap itself and hop, which a large polaron's model doesn't describe. None of these numbers for the holes counts as a value, since in r²SCAN another valley at Γ, or a flat stretch of the band, lies within 0.05 eV of their edge, and the model leaves that out."]}, "run_times": {"this_property": ["r²SCAN DFPT Γ-point phonons, permittivity and Born charges with their ground state (12 atoms, 60 k-points, further k-points of its own for the field's response): 22 s on 16 vCPUs (AMD EPYC).", "r²SCAN single point with band energies, 5 runs (12 atoms, 60 k-points): from 7 s (bands at 1 k-point) to 14 s (bands at 56 k-points) on 4 vCPUs (AMD EPYC), summing to 43 s.", "r²SCAN single point with band energies (12 atoms, 60 k-points, bands at 393 k-points): 11 s on 16 vCPUs (AMD EPYC).", "Together these used 12 vCPU-minutes."]}}